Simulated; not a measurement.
{"material": "In₀.₀₆₂₅Al₀.₁₂₅Ga₀.₈₁₂₅N/In₀.₁₂₅Al₀.₅₆₂₅Ga₀.₃₁₂₅N on GaN(0001)", "family": "junctions of wurtzite nitrides and oxides", "design": {"substrate": "GaN", "face": "0001", "first": "In0.0625Al0.125Ga0.8125N", "second": "In0.125Al0.5625Ga0.3125N"}, "junction": "In₀.₀₆₂₅Al₀.₁₂₅Ga₀.₈₁₂₅N/In₀.₁₂₅Al₀.₅₆₂₅Ga₀.₃₁₂₅N on GaN(0001)", "substrate": "GaN", "face": "0001", "method": "VASP. Each layer is strained to the substrate's lattice and relaxed in r²SCAN+rVV10. Its band edges are HSE06's, plus the shift that spin–orbit coupling gives the valence edge in r²SCAN. A superlattice of the two, relaxed in r²SCAN, lines them up. An alloy's conduction edge is the centre of its lowest unfolded valley.", "check_against_measurements": {"summary": "Against ten measured wurtzite junctions, all with GaN or ZnO as one side, changes in the barrier for holes were worse than predicting none. That comes from ScAlN on GaN, which missed a second-hand value (Jin et al., 2020, as quoted by Lonergan et al., 2026) by 0.79 eV. Our DFT code gives the same barrier within 0.01, and the cause is unchecked. Scandium was left out of these rules after that was seen. The other nine missed by 0.07 on average, where their measured barriers average only 0.11 and none is over 0.25, so they miss the bar too. Of four barriers for electrons, two came out at about half the measured value, and one at over twice it. Larger barriers are unchecked, and the gaps weren't scored.", "properties": {"barrier for electrons": {"bar": "missed, with only four measured junctions against the six needed, which were 0.18 eV off on barriers that average 0.33", "least_change_taken_as_resolved": "0.35 eV"}, "barrier for holes": {"bar": "missed, with an error in a change of 0.25 eV, or 0.09 without one junction with scandium, where predicting no change has 0.17 and the bar is half of that", "least_change_taken_as_resolved": "0.35 eV"}}, "failed": {"barrier for holes, counting one junction with scandium, which was then left out of the family": "an error in a change of 0.25 eV, against a bar of 0.09 and 0.17 for predicting no change"}}, "limits": "The atoms are at rest and the interfaces abrupt. Each layer is taken as coherent and uniform, whether or not it could be grown so. This method's gaps are mostly too small, by up to about 0.3 eV in cubic III–V compounds, 0.5 in cubic II–VI ones and 0.9 in ZnO, so it can close a narrow gap that is really open. On this polar face the layers' polarisation gives them fields. The barriers are the steps at the interfaces, without those. An alloy's small cell can split its top valence bands without any strain, which lifts its valence edge. The small cell also mixes the valleys, so the conduction edge can lie 0.3 eV above the cell's lowest level, and is then uncertain by about 0.1. The line-up is the mean over two cuts of the alloy's cell, of which the first is shown.", "definition": "A barrier is the step in energy that a carrier meets in passing from the first layer into the second, as the mean of the superlattice's two interfaces. For electrons it is the second layer's conduction edge less the first's, and for holes the first layer's valence edge less the second's.", "barriers_eV": {"HSE06": {"electrons": 0.299, "holes": 0.325}, "HSE06 with spin–orbit coupling": {"electrons": 0.299, "holes": 0.315}}, "alignment_as_calculated": "of type I, with both carriers in the first layer, though its smaller barrier is near enough to zero for the method's error to change the type", "fields_along_0001_in_the_superlattices_layers_MV_per_cm": [-1.5, 1.8], "first_layer": {"material": "In0.0625Al0.125Ga0.8125N", "cell": "one special quasirandom structure of 32 atoms", "unstrained_a_by_Vegards_law_A": 3.194, "mean_strain_in_plane_percent": -0.38, "strain_along_growth_axis_percent": 0.31, "mean_tensile_stress_in_plane_GPa": -1.6, "mean_bond_lengths_A": {"Al–N": 1.896, "Ga–N": 1.948, "In–N": 2.091}, "band_gap_eV": {"HSE06": 3.161, "HSE06 with spin–orbit coupling": 3.163}, "HSE06_valleys_above_conduction_edge_eV": {"Γ": [0.0], "U": [2.12, 2.12, 2.12], "K": [2.96], "M": [3.13, 3.1, 3.08]}, "r2SCAN_splitting_of_top_two_valence_bands_by_strain_and_the_cells_low_symmetry_eV": 0.028, "structure_before_relaxing": {"cell_A": [[6.364, 0.0, 0.0], [-3.182, 5.511, 0.0], [0.0, 0.0, 10.399]], "symbols": ["Al", "N", "Ga", "N", "Ga", "N", "Ga", "N", "Ga", "N", "Al", "N", "Ga", "N", "Ga", "N", "Ga", "N", "Ga", "N", "Ga", "N", "Ga", "N", "Ga", "N", "Ga", "N", "In", "N", "Ga", "N"], "positions_A": [[0.0, 1.837, 1.3], [0.0, 1.837, 3.25], [1.591, 0.919, 3.9], [1.591, 0.919, 0.65], [0.0, 1.837, 6.5], [0.0, 1.837, 8.45], [1.591, 0.919, 9.1], [1.591, 0.919, 5.85], [-1.591, 4.593, 1.3], [-1.591, 4.593, 3.25], [0.0, 3.674, 3.9], [0.0, 3.674, 0.65], [-1.591, 4.593, 6.5], [-1.591, 4.593, 8.45], [0.0, 3.674, 9.1], [0.0, 3.674, 5.85], [3.182, 1.837, 1.3], [3.182, 1.837, 3.25], [4.773, 0.919, 3.9], [4.773, 0.919, 0.65], [3.182, 1.837, 6.5], [3.182, 1.837, 8.45], [4.773, 0.919, 9.1], [4.773, 0.919, 5.85], [1.591, 4.593, 1.3], [1.591, 4.593, 3.25], [3.182, 3.674, 3.9], [3.182, 3.674, 0.65], [1.591, 4.593, 6.5], [1.591, 4.593, 8.45], [3.182, 3.674, 9.1], [3.182, 3.674, 5.85]]}, "structure_after_relaxing": {"cell_A": [[6.364, 0.0, 0.0], [-3.182, 5.511, 0.0], [0.0, 0.0, 10.408]], "symbols": ["Al", "N", "Ga", "N", "Ga", "N", "Ga", "N", "Ga", "N", "Al", "N", "Ga", "N", "Ga", "N", "Ga", "N", "Ga", "N", "Ga", "N", "Ga", "N", "Ga", "N", "Ga", "N", "In", "N", "Ga", "N"], "positions_A": [[0.005, 1.837, 1.309], [0.011, 1.872, 3.201], [1.584, 0.921, 3.892], [1.551, 0.938, 0.661], [-0.008, 1.85, 6.482], [-0.003, 1.843, 8.449], [1.587, 0.919, 9.103], [1.59, 0.919, 5.858], [-1.588, 4.602, 1.311], [-1.556, 4.585, 3.256], [-0.014, 3.659, 3.85], [-0.009, 3.629, 0.699], [-1.581, 4.579, 6.481], [-1.585, 4.589, 8.455], [-0.016, 3.662, 9.159], [-0.094, 3.616, 5.728], [3.173, 1.831, 1.3], [3.171, 1.831, 3.237], [4.781, 0.938, 3.855], [4.81, 0.946, 0.704], [3.191, 1.84, 6.494], [3.187, 1.836, 8.465], [4.779, 0.939, 9.157], [4.775, 1.026, 5.788], [1.588, 4.591, 1.307], [1.557, 4.573, 3.276], [3.197, 3.668, 3.866], [3.19, 3.672, 0.682], [1.578, 4.589, 6.516], [1.587, 4.594, 8.631], [3.199, 3.668, 9.145], [3.274, 3.621, 5.799]]}}, "second_layer": {"material": "In0.125Al0.5625Ga0.3125N", "cell": "one special quasirandom structure of 32 atoms", "unstrained_a_by_Vegards_law_A": 3.182, "mean_strain_in_plane_percent": 0.0, "strain_along_growth_axis_percent": 0.22, "mean_tensile_stress_in_plane_GPa": 0.3, "mean_bond_lengths_A": {"Al–N": 1.904, "Ga–N": 1.956, "In–N": 2.098}, "band_gap_eV": {"HSE06": 3.785, "HSE06 with spin–orbit coupling": 3.778}, "HSE06_valleys_above_conduction_edge_eV": {"Γ": [0.0], "U": [1.83, 1.78, 1.78], "K": [2.33], "M": [2.65, 2.63, 2.63]}, "r2SCAN_splitting_of_top_two_valence_bands_by_strain_and_the_cells_low_symmetry_eV": 0.016, "structure_before_relaxing": {"cell_A": [[6.364, 0.0, 0.0], [-3.182, 5.511, 0.0], [0.0, 0.0, 10.258]], "symbols": ["Al", "N", "In", "N", "Al", "N", "Ga", "N", "Al", "N", "Ga", "N", "Al", "N", "Al", "N", "Al", "N", "Al", "N", "In", "N", "Ga", "N", "Al", "N", "Al", "N", "Ga", "N", "Ga", "N"], "positions_A": [[0.0, 1.837, 1.282], [0.0, 1.837, 3.206], [1.591, 0.919, 3.847], [1.591, 0.919, 0.641], [0.0, 1.837, 6.411], [0.0, 1.837, 8.335], [1.591, 0.919, 8.976], [1.591, 0.919, 5.77], [-1.591, 4.593, 1.282], [-1.591, 4.593, 3.206], [0.0, 3.674, 3.847], [0.0, 3.674, 0.641], [-1.591, 4.593, 6.411], [-1.591, 4.593, 8.335], [0.0, 3.674, 8.976], [0.0, 3.674, 5.77], [3.182, 1.837, 1.282], [3.182, 1.837, 3.206], [4.773, 0.919, 3.847], [4.773, 0.919, 0.641], [3.182, 1.837, 6.411], [3.182, 1.837, 8.335], [4.773, 0.919, 8.976], [4.773, 0.919, 5.77], [1.591, 4.593, 1.282], [1.591, 4.593, 3.206], [3.182, 3.674, 3.847], [3.182, 3.674, 0.641], [1.591, 4.593, 6.411], [1.591, 4.593, 8.335], [3.182, 3.674, 8.976], [3.182, 3.674, 5.77]]}, "structure_after_relaxing": {"cell_A": [[6.364, 0.0, 0.0], [-3.182, 5.511, 0.0], [0.0, 0.0, 10.281]], "symbols": ["Al", "N", "In", "N", "Al", "N", "Ga", "N", "Al", "N", "Ga", "N", "Al", "N", "Al", "N", "Al", "N", "Al", "N", "In", "N", "Ga", "N", "Al", "N", "Al", "N", "Ga", "N", "Ga", "N"], "positions_A": [[-0.016, 1.857, 1.245], [-0.123, 1.888, 3.109], [1.574, 0.909, 3.827], [1.582, 0.913, 0.736], [-0.014, 1.833, 6.445], [-0.021, 1.874, 8.361], [1.561, 0.901, 9.037], [1.471, 0.849, 5.945], [-1.582, 4.569, 1.245], [-1.608, 4.461, 3.109], [-0.011, 3.668, 3.834], [0.009, 3.679, 0.617], [-1.601, 4.583, 6.445], [-1.569, 4.557, 8.361], [-0.004, 3.672, 8.989], [-0.037, 3.653, 5.823], [3.198, 1.846, 1.262], [3.302, 1.906, 3.164], [4.791, 0.925, 3.774], [4.78, 0.902, 0.718], [3.22, 1.859, 6.448], [3.179, 1.836, 8.558], [4.786, 0.898, 9.052], [4.915, 0.893, 5.673], [1.581, 4.587, 1.283], [1.613, 4.605, 3.192], [3.196, 3.686, 3.774], [3.171, 3.688, 0.718], [1.609, 4.603, 6.377], [1.557, 4.573, 8.361], [3.171, 3.696, 9.052], [3.231, 3.81, 5.673]]}}, "superlattice_before_relaxing": {"cell_A": [[6.364, 0.0, 0.0], [-3.182, 5.511, 0.0], [0.0, 0.0, 31.033]], "symbols": ["Al", "N", "Ga", "N", "Ga", "N", "Ga", "N", "Ga", "N", "Al", "N", "Ga", "N", "Ga", "N", "Ga", "N", "Ga", "N", "Ga", "N", "Ga", "N", "Ga", "N", "Ga", "N", "In", "N", "Ga", "N", "Al", "N", "Ga", "N", "Ga", "N", "Al", "N", "Ga", "N", "Ga", "N", "Ga", "N", "Ga", "N", "Al", "N", "In", "N", "Al", "N", "Ga", "N", "Al", "N", "Ga", "N", "Al", "N", "Al", "N", "Al", "N", "Al", "N", "In", "N", "Ga", "N", "Al", "N", "Al", "N", "Ga", "N", "Ga", "N", "Al", "N", "In", "N", "Al", "N", "Ga", "N", "Al", "N", "Al", "N", "Al", "N", "Al", "N"], "positions_A": [[0.005, 1.837, 1.309], [0.011, 1.872, 3.201], [1.584, 0.921, 3.892], [1.551, 0.938, 0.661], [-0.008, 1.85, 6.482], [-0.003, 1.843, 8.449], [1.587, 0.919, 9.103], [1.59, 0.919, 5.858], [-1.588, 4.602, 1.311], [-1.556, 4.585, 3.256], [-0.014, 3.659, 3.85], [-0.009, 3.629, 0.699], [-1.581, 4.579, 6.481], [-1.585, 4.589, 8.455], [-0.016, 3.662, 9.159], [-0.094, 3.616, 5.728], [3.173, 1.831, 1.3], [3.171, 1.831, 3.237], [4.781, 0.938, 3.855], [4.81, 0.946, 0.704], [3.191, 1.84, 6.494], [3.187, 1.836, 8.465], [4.779, 0.939, 9.157], [4.775, 1.026, 5.788], [1.588, 4.591, 1.307], [1.557, 4.573, 3.276], [3.197, 3.668, 3.866], [3.19, 3.672, 0.682], [1.578, 4.589, 6.516], [1.587, 4.594, 8.631], [3.199, 3.668, 9.145], [3.274, 3.621, 5.799], [0.005, 1.837, 11.717], [0.011, 1.872, 13.609], [1.584, 0.921, 14.3], [1.551, 0.938, 11.069], [-1.588, 4.602, 11.719], [-1.556, 4.585, 13.664], [-0.014, 3.659, 14.258], [-0.009, 3.629, 11.107], [3.173, 1.831, 11.708], [3.171, 1.831, 13.645], [4.781, 0.938, 14.263], [4.81, 0.946, 11.112], [1.588, 4.591, 11.715], [1.557, 4.573, 13.684], [3.197, 3.668, 14.274], [3.19, 3.672, 11.09], [-0.016, 1.857, 16.857], [-0.123, 1.888, 18.721], [1.574, 0.909, 19.439], [1.582, 0.913, 16.348], [-0.014, 1.833, 22.057], [-0.021, 1.874, 23.973], [1.561, 0.901, 24.649], [1.471, 0.849, 21.557], [-1.582, 4.569, 16.857], [-1.608, 4.461, 18.721], [-0.011, 3.668, 19.446], [0.009, 3.679, 16.229], [-1.601, 4.583, 22.057], [-1.569, 4.557, 23.973], [-0.004, 3.672, 24.6], [-0.037, 3.653, 21.435], [3.198, 1.846, 16.874], [3.302, 1.906, 18.776], [4.791, 0.925, 19.386], [4.78, 0.902, 16.33], [3.22, 1.859, 22.06], [3.179, 1.836, 24.17], [4.786, 0.898, 24.664], [4.915, 0.893, 21.285], [1.581, 4.587, 16.895], [1.613, 4.605, 18.804], [3.196, 3.686, 19.386], [3.171, 3.688, 16.33], [1.609, 4.603, 21.989], [1.557, 4.573, 23.973], [3.171, 3.696, 24.664], [3.231, 3.81, 21.285], [-0.016, 1.857, 27.138], [-0.123, 1.888, 29.002], [1.574, 0.909, 29.72], [1.582, 0.913, 26.629], [-1.582, 4.569, 27.138], [-1.608, 4.461, 29.002], [-0.011, 3.668, 29.727], [0.009, 3.679, 26.51], [3.198, 1.846, 27.155], [3.302, 1.906, 29.057], [4.791, 0.925, 29.667], [4.78, 0.902, 26.61], [1.581, 4.587, 27.176], [1.613, 4.605, 29.085], [3.196, 3.686, 29.667], [3.171, 3.688, 26.61]]}, "superlattice_after_relaxing": {"cell_A": [[6.364, 0.0, 0.0], [-3.182, 5.511, 0.0], [0.0, 0.0, 31.033]], "symbols": ["Al", "N", "Ga", "N", "Ga", "N", "Ga", "N", "Ga", "N", "Al", "N", "Ga", "N", "Ga", "N", "Ga", "N", "Ga", "N", "Ga", "N", "Ga", "N", "Ga", "N", "Ga", "N", "In", "N", "Ga", "N", "Al", "N", "Ga", "N", "Ga", "N", "Al", "N", "Ga", "N", "Ga", "N", "Ga", "N", "Ga", "N", "Al", "N", "In", "N", "Al", "N", "Ga", "N", "Al", "N", "Ga", "N", "Al", "N", "Al", "N", "Al", "N", "Al", "N", "In", "N", "Ga", "N", "Al", "N", "Al", "N", "Ga", "N", "Ga", "N", "Al", "N", "In", "N", "Al", "N", "Ga", "N", "Al", "N", "Al", "N", "Al", "N", "Al", "N"], "positions_A": [[-0.021, 1.839, 1.306], [-0.013, 1.879, 3.203], [1.579, 0.925, 3.86], [1.548, 0.936, 0.813], [-0.006, 1.852, 6.484], [0.002, 1.846, 8.465], [1.589, 0.923, 9.129], [1.589, 0.923, 5.849], [-1.601, 4.572, 1.305], [-1.565, 4.572, 3.257], [-0.018, 3.662, 3.849], [-0.004, 3.63, 0.66], [-1.582, 4.585, 6.482], [-1.581, 4.595, 8.471], [-0.016, 3.664, 9.177], [-0.092, 3.622, 5.735], [3.196, 1.845, 1.285], [3.181, 1.841, 3.232], [4.773, 0.936, 3.865], [4.808, 0.938, 0.598], [3.186, 1.841, 6.502], [3.187, 1.839, 8.485], [4.783, 0.946, 9.174], [4.772, 1.026, 5.803], [1.592, 4.594, 1.269], [1.554, 4.575, 3.258], [3.189, 3.67, 3.874], [3.178, 3.673, 0.575], [1.575, 4.591, 6.539], [1.591, 4.598, 8.659], [3.206, 3.67, 9.164], [3.269, 3.624, 5.813], [0.007, 1.842, 11.755], [0.01, 1.879, 13.662], [1.593, 0.927, 14.337], [1.556, 0.942, 11.11], [-1.583, 4.602, 11.757], [-1.551, 4.581, 13.719], [0.011, 3.674, 14.304], [-0.007, 3.631, 11.134], [3.182, 1.837, 11.743], [3.183, 1.838, 13.693], [4.783, 0.919, 14.311], [4.816, 0.954, 11.138], [1.593, 4.596, 11.728], [1.561, 4.577, 13.692], [3.18, 3.68, 14.321], [3.198, 3.675, 11.118], [-0.011, 1.858, 16.822], [-0.119, 1.884, 18.688], [1.577, 0.909, 19.42], [1.6, 0.926, 16.313], [-0.013, 1.832, 22.041], [-0.024, 1.871, 23.961], [1.556, 0.895, 24.643], [1.472, 0.848, 21.538], [-1.577, 4.572, 16.816], [-1.608, 4.464, 18.684], [-0.008, 3.669, 19.409], [0.015, 3.679, 16.207], [-1.6, 4.581, 22.041], [-1.572, 4.551, 23.961], [-0.008, 3.667, 24.601], [-0.037, 3.651, 21.408], [3.208, 1.851, 16.86], [3.307, 1.907, 18.756], [4.796, 0.924, 19.364], [4.777, 0.915, 16.272], [3.222, 1.859, 22.047], [3.175, 1.831, 24.16], [4.783, 0.893, 24.658], [4.916, 0.891, 21.265], [1.59, 4.592, 16.847], [1.62, 4.609, 18.764], [3.2, 3.69, 19.361], [3.179, 3.677, 16.278], [1.608, 4.6, 21.974], [1.552, 4.567, 23.963], [3.167, 3.692, 24.661], [3.232, 3.809, 21.263], [-0.023, 1.847, 27.149], [-0.134, 1.873, 29.017], [1.582, 0.914, 29.728], [1.576, 0.906, 26.628], [-1.59, 4.564, 27.153], [-1.621, 4.456, 29.025], [-0.01, 3.661, 29.725], [0.004, 3.674, 26.519], [3.195, 1.84, 27.15], [3.3, 1.9, 29.042], [4.769, 0.928, 29.699], [4.776, 0.896, 26.604], [1.581, 4.585, 27.185], [1.617, 4.608, 29.1], [3.186, 3.661, 29.689], [3.167, 3.684, 26.608]]}, "run_times": ["r²SCAN+rVV10 relaxation of a strained layer in VASP, 2 runs (32 atoms): 1,308 to 1,391 s each on 16 vCPUs (Intel Xeon).", "r²SCAN and HSE06 levels of a strained layer in VASP, 2 runs (32 atoms): 1,293 to 3,114 s each on 16 vCPUs (AMD EPYC, Intel Xeon).", "r²SCAN levels of a strained layer, without and with spin–orbit coupling, in VASP, 2 runs (32 atoms): 773 to 1,214 s each on 16 vCPUs (AMD EPYC, Intel Xeon).", "r²SCAN relaxation of the superlattice in VASP, 2 runs (96 atoms): 2,497 to 2,855 s each on 60 vCPUs (AMD EPYC, Intel Xeon)."]}